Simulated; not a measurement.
{"formula": "Sc2SnS", "space_group": "R-3m", "property": "band gap", "method": {"name": "HSE06, without phonons or spin–orbit coupling", "program": "dft", "known_error": "In our tests HSE06 closed several narrow gaps, of up to 0.3 eV, and an optical one of 0.75 eV. A zero can also be false where the real crystal has a lower symmetry."}, "notes": ["The calculation keeps the crystal's symmetry, so it could miss a gap that needs orbitals or charges to order, or atoms to pair."], "values": {"band_gap_eV": 0.0, "band_gap_with_spin_orbit_eV": null}, "structure": {"cell": {"a": 3.617, "c": 22.004}, "sites": [["Sc", "6c", 0, 0, 0.2336], ["Sn", "3a", 0, 0, 0], ["S", "3b", 0, 0, 0.5]], "relaxed_in": "r²SCAN", "starting_structure": "a calculated one from the Alexandria database"}, "ground_state": {"method": "r²SCAN", "program": "dft", "energy_above_hull_meV_per_atom": 81, "band_gap_eV": 0.0, "band_gap_with_spin_orbit_eV": 0.0, "magnetic_order": "none"}, "notes_on_the_results": {"notes": ["HSE06 with spin–orbit coupling wasn't run, since so plain a metal would have no gap with it either."]}, "run_times": {"this_property": ["HSE06 single point with band energies (4 atoms, 256 k-points, bands at 6 k-points): 15 s on 16 vCPUs (AMD EPYC)."]}}